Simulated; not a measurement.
{"formula": "HfCrRuGa", "space_group": "F-43m", "property": "band gap", "method": {"name": "HSE06, without phonons or spin–orbit coupling", "program": "dft", "known_error": "In our tests on 44 magnetic insulators of 3d metals, HSE06 missed the measured gap, mostly an edge of absorption, by 0.7 eV on average, and was usually too wide."}, "notes": ["HSE06 can open a false gap in a magnetic chalcogenide, pnictide or intermetallic compound of V, Cr, Fe, Co or Ni that is really a metal, or make a real gap far too wide: in one of our tests three times the measured one.", "The remaining notes are on the crystal's structure and ground state.", "r²SCAN puts the magnetic metals Cr, Fe and Co too low in energy beside many of their compounds, so one that has been made can seem unstable, most of all where that element is among its competing phases.", "r²SCAN can give a metal moments that are too large, or that the real one lacks, and can choose the wrong order."], "values": {"band_gap_eV": 0.21, "gap_type": "direct", "valence_top_at": "Γ", "conduction_bottom_at": "Γ", "least_direct_gap_eV": 0.21}, "structure": {"cell": {"a": 6.263}, "sites": [["Hf", "4a", 0, 0, 0], ["Cr", "4c", 0.25, 0.25, 0.25], ["Ru", "4d", 0.75, 0.75, 0.75], ["Ga", "4b", 0.5, 0.5, 0.5]], "relaxed_in": "r²SCAN", "starting_structure": "a calculated one from the Open Quantum Materials Database"}, "ground_state": {"method": "r²SCAN", "program": "dft", "energy_above_hull_meV_per_atom": 41, "band_gap_eV": 0.0, "band_gap_with_spin_orbit_eV": 0.0, "magnetic_order": "ferromagnetic"}, "notes_on_the_results": {"notes": ["Both edges belong to the majority spin."]}, "run_times": {"this_property": ["HSE06 single point with band energies, 5 runs (4 atoms, 6×6×6 k-mesh, spin-polarised): from 19 s (bands at 3 k-points) to 41 s (bands at 2 k-points) on 16 vCPUs, summing to 2.3 min.", "HSE06 single point (4 atoms, 6×6×6 k-mesh, spin-polarised): 13 s on 16 vCPUs (AMD EPYC).", "Together these used 40 vCPU-minutes."]}}